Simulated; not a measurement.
{"formula": "K3Ac3ZrS8", "space_group": "R-3m", "property": "band gap", "method": {"name": "HSE06, without phonons or spin–orbit coupling, but for the values that name the coupling", "program": "dft", "known_error": "In our tests on 150 semiconductors to which it gave 1 to 4 eV, HSE06 missed the measured gap by 0.3 eV on average, and was up to about 1 eV too narrow in ionic ones."}, "notes": ["The change that spin–orbit coupling makes to the gap is from HSE06 made self-consistent with it.", "In our tests on 16 gaps under 4 eV, HSE06 with the coupling was 0.2 eV narrower than measured on average, and it can be 1 eV narrower in an ionic crystal."], "structure": {"cell": {"a": 8.538, "c": 22.041}, "sites": [["K", "9d", 0.5, 0, 0.5], ["Ac", "9e", 0.5, 0, 0], ["Zr", "3a", 0, 0, 0], ["S", "6c", 0, 0, 0.2595], ["S", "18h", 0.1476, 0.8524, 0.0661]], "relaxed_in": "r²SCAN+rVV10", "starting_structure": "a calculated one from the Alexandria database"}, "values": {"band_gap_eV": 3.1, "gap_type": "direct", "valence_top_at": "Γ", "conduction_bottom_at": "Γ", "least_direct_gap_eV": 3.1, "band_gap_with_spin_orbit_eV": 3.04, "least_direct_gap_with_spin_orbit_eV": 3.04}, "ground_state": {"method": "r²SCAN+rVV10", "program": "dft", "energy_above_hull_meV_per_atom": 53, "band_gap_eV": 2.53, "band_gap_with_spin_orbit_eV": 2.48, "magnetic_order": "none"}, "run_times": {"this_property": ["HSE06 single point with band energies (15 atoms, 25 k-points, bands at 4 k-points): 41 s on 32 vCPUs (Intel Xeon).", "HSE06 single point (15 atoms, 2×2×2 k-mesh): 20 s on 16 vCPUs (Intel Xeon).", "HSE06+SOC single point (15 atoms, 2×2×2 k-mesh): 3.7 min on 32 vCPUs (Intel Xeon).", "Together these used 2.4 vCPU-hours."]}}